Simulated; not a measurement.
{"formula": "Al4Sb3As", "space_group": "P-43m", "property": "a dopant's or impurity's charge states, levels and formation energy", "of": {"defect": "interstitial Li"}, "series": ["Guests between the atoms in Al4Sb3As (P-43m)", "Li between the atoms in different crystals"], "results": {"r²SCAN+rVV10": {"method": {"name": "r²SCAN+rVV10 supercell at one k-point, searched from several starting structures in PBEsol, corrected for its size, and set against HSE06's band edges, with the energies of the states that are stable or nearly so from a larger supercell of 96 atoms at four k-points", "program": "VASP 6.6.1 for the supercells and the alignment of the band edges, and our DFT code for the host's permittivities, gap in HSE06 and competing phases, with our own scripts for the search, the relaxations and the size correction", "known_error": "As it's run here, against 10 measured levels of interstitials (all in Si or Ge), this method was 0.08 eV off on average, or 7% of the gap (18% at worst), where guessing mid-gap is 27% off. Any that it didn't find in the gap (2) count as at its edge. That passed our mark. The tests of the method as it's run here weren't blind: the calculation, and our rules for which values count, were refined after results on those cases had been seen, though nothing was fitted to them. Formation energies were checked only for 8 interstitial 3d metals in Si, and were 0.43 eV (16%) from measured ones on average, and mostly too low.", "formation_energies": "They are VASP's, all lowered by 0.01 eV, which is our DFT code's difference from it on single points at a charge of +1, each with its own elements. That is because VASP's PAW files here are lighter."}, "values": {"host_band_gap_in_HSE06_eV": 1.42, "stable_charges": [1, 0], "transition_levels": [{"charges": "+1/0", "rests_on": "a hydrogen-like model with r²SCAN's band mass", "above_valence_band_eV": 1.4, "below_conduction_band_eV": 0.02, "kind": "shallow donor"}], "formation_energy_with_fermi_level_at_valence_band_top_eV": {"+1": -0.55, "0": 0.85}, "formation_energy_with_fermi_level_in_mid_gap_eV": 0.16, "growth_for_these_energies": {"favours_the_defect": "most", "chemical_potentials_from_elements_at_0_K_eV": {"Li": -0.85}, "in_equilibrium_with": ["the phases into which the crystal would decompose, in its place", "elemental Al", "solid AlSb from the Materials Project", "solid Li₃AlSb₂ from our own calculations"]}}, "bader_charges": {"method": "Bader's partition of r²SCAN+rVV10's density in our DFT code, on VASP's structures and spins, in units of e. They are usually much smaller than formal charges.", "by_the_cell's_charge": {"+1": {"guest": 0.88, "nearest_neighbours": [{"element": "Al", "count": 4, "mean_charge": 1.86, "in_the_perfect_crystal": 1.91}, {"element": "Sb", "count": 6, "mean_charge": -1.89, "in_the_perfect_crystal": -1.87}]}}}, "second_code": {"method": "Our DFT code repeated the stable states in r²SCAN+rVV10 as single points on VASP's structures and spins, with its own PAW files and its own energies of the elements. It then searched each for a lower electronic state, with the spin free and the atoms held. The structures, the band edges, any change in a larger supercell and any hydrogen-like estimate are taken from the first calculation, so those aren't checked.", "formation_energy_from_the_elements_in_mid_gap": {"VASP_eV": -0.68, "dft_eV": -0.69, "difference_as_percent": -1.2}, "search_by_charge": {"+1": "It found no state more than 0.05 eV lower."}}}, "HSE06": {"method": {"name": "HSE06 supercell at one k-point, with the atoms relaxed from where r²SCAN+rVV10 left them after a search in PBEsol, and corrected for its size, with r²SCAN+rVV10's changes of energy in a larger supercell of 96 atoms at four k-points", "program": "Our DFT code, after the semilocal runs in VASP 6.6.1, with our own scripts for the search, the relaxations and the size correction", "known_error": "As it's run here, against 9 measured levels of interstitials (all in Si or Ge), this method was 0.13 eV off on average, or 12% of the gap (28% at worst), where guessing mid-gap is 26% off. Any that it didn't find in the gap (2) count as at its edge. That missed our pass mark, since it lacked over a fifth of the levels. It gave no value for 1 more. The tests of the method as it's run here weren't blind: the calculation, and our rules for which values count, were refined after results on those cases had been seen, though nothing was fitted to them."}, "values": {"host_band_gap_eV": 1.42, "stable_charges": [1, 0], "transition_levels": [{"charges": "+1/0", "rests_on": "a hydrogen-like model with r²SCAN's band mass", "above_valence_band_eV": 1.4, "below_conduction_band_eV": 0.02, "kind": "shallow donor"}]}}, "DD-RSH-CAM": {"method": {"name": "DD-RSH-CAM supercell at one k-point, with the atoms relaxed from where r²SCAN+rVV10 left them after a search in PBEsol, and corrected for its size, with r²SCAN+rVV10's changes of energy in a larger supercell of 96 atoms at four k-points", "program": "Our DFT code, after the semilocal runs in VASP 6.6.1, with our own scripts for the search, the relaxations and the size correction", "known_error": "As it's run here, against 9 measured levels of interstitials (all in Si or Ge), this method was 0.23 eV off on average, or 20% of the gap (54% at worst), and mostly too high, where guessing mid-gap is 26% off. Any that it didn't find in the gap (2) count as at its edge. That missed our pass mark, since it lacked over a fifth of the levels. It gave no value for 1 more. The tests of the method as it's run here weren't blind: the calculation, and our rules for which values count, were refined after results on those cases had been seen, though nothing was fitted to them."}, "values": {"host_band_gap_eV": 1.47, "stable_charges": [1, 0], "transition_levels": [{"charges": "+1/0", "rests_on": "a hydrogen-like model with r²SCAN's band mass", "above_valence_band_eV": 1.45, "below_conduction_band_eV": 0.02, "kind": "shallow donor"}]}}}, "agreement": "The functionals r²SCAN+rVV10, HSE06 and DD-RSH-CAM agree that this defect can turn positive (a donor level), and that it is stable at a charge of +1 and 0. A level counts here however deep it is, and needn't dope the crystal. The one level that can be compared is (+1/0): r²SCAN+rVV10, HSE06 and DD-RSH-CAM make it shallow by the same hydrogen-like model, and differ by under 1% of the gap. These results aren't independent: the hybrids start from r²SCAN+rVV10's structures and spins, or from each other's, and try no other charge, and r²SCAN+rVV10 takes HSE06's band edges.", "formation_energy_from_the_elements_in_mid_gap": {"about": "The guest comes from its element at 0 K, and any atom that it replaces returns to its own, so no compound limits their chemical potentials. The Fermi level is in the middle of HSE06's gap, and each method has its own lowest charge there. The elements have r²SCAN's structures and magnetic orders in each method, but for weak moments and moves worth under 0.05 eV, and any change that r²SCAN found in a larger supercell is added in each. Unless it's noted otherwise, the r²SCAN and rev-vdW-DF2 values are VASP's, shifted by our DFT code's difference from it on single points in r²SCAN. The HSE06 value comes from the same code and supercells as its levels, with no dispersion forces. The rev-vdW-DF2 value comes from single points in VASP on r²SCAN's structures and spins, at each charge within 0.5 eV of the lowest in r²SCAN. HSE06's and rev-vdW-DF2's formation energies haven't been checked against measurements.", "r²SCAN+rVV10": {"program": "VASP, shifted towards our DFT code", "charge": 1, "energy_eV": -0.69}, "HSE06": {"program": "our DFT code", "charge": 1, "energy_eV": -0.59, "by_charge_with_fermi_level_at_valence_band_top_eV": {"+1": -1.3}}, "rev-vdW-DF2": {"program": "VASP, shifted towards our DFT code", "charge": 1, "energy_eV": -0.61}, "agreement": {"on_the_sign": "they agree", "spread_eV": 0.1, "spread_as_percent_of_the_mean_size": 16}}, "explaining_quantities": {"about": "These are for the first supercell, and the charges that came out stable, except those whose energy is only an estimate. Each functional relaxes from the last one's structure, and stops once it's predicted to gain under 8 meV more (16 in r²SCAN, after its first step), so distances may be a few hundredths of an Å off its own minimum, or still the last one's. One k-point can split bonds that should be equal, by as much as 6% for a soft centre in a narrow gap, and so a splitting of that size doesn't show a real distortion. A guest's move off its site may be false too. Orbitals are Kohn–Sham ones at the supercell's one k-point, which misses the band edges, and count from that functional's own valence-band top with no correction for the cell's charge, so they aren't transition levels. The nearest atoms needn't all be bonded.", "host_band_edges_on_r²SCAN+rVV10's_structure_with_the_mean_potentials_aligned": {"r²SCAN+rVV10": {"valence_band_top_eV": 0.0, "conduction_band_bottom_eV": 1.13}, "HSE06": {"valence_band_top_eV": -0.26, "conduction_band_bottom_eV": 1.17}}, "host_static_permittivity_in_r²SCAN_principal_values": [11.3, 11.3, 11.3], "r²SCAN+rVV10": {"moments_and_shares": "within VASP's atomic spheres", "by_charge": {"+1": {"no_atom_moved_in_this_functional": true, "nearest_atoms_Å": {"Al": [2.81, 2.81, 2.83, 2.83], "Sb": [2.98, 3.01, 3.01, 3.01, 3.01, 3.03]}, "largest_move_of_a_host_atom_Å": 0.1, "the_cell's_moment_μB": 0, "highest_filled_orbital": {"eV": -0.55, "percent_on_the_guest": 0}, "lowest_empty_orbital": {"eV": 1.54, "percent_on_the_guest": 5}}}}, "HSE06": {"moments_and_shares": "Hirshfeld's and Voronoi's, in our DFT code", "by_charge": {"+1": {"no_atom_moved_in_this_functional": true, "nearest_atoms_Å": {"Al": [2.8, 2.81, 2.82, 2.83], "Sb": [2.98, 3.01, 3.01, 3.01, 3.01, 3.03]}, "largest_move_of_a_host_atom_Å": 0.1, "the_cell's_moment_μB": 0, "highest_filled_orbital": {"eV": -0.58, "percent_on_the_guest": 0}, "lowest_empty_orbital": {"eV": 1.87, "percent_on_the_guest": 5}}}}, "DD-RSH-CAM": {"moments_and_shares": "Hirshfeld's and Voronoi's, in our DFT code", "by_charge": {"+1": {"no_atom_moved_in_this_functional": true, "nearest_atoms_Å": {"Al": [2.8, 2.81, 2.82, 2.83], "Sb": [2.98, 3.01, 3.01, 3.01, 3.01, 3.03]}, "largest_move_of_a_host_atom_Å": 0.1, "the_cell's_moment_μB": 0, "highest_filled_orbital": {"eV": -0.58, "percent_on_the_guest": 0}, "lowest_empty_orbital": {"eV": 1.92, "percent_on_the_guest": 5}}}}}, "structure": {"host": {"relaxed_in": "r²SCAN+rVV10", "relaxed_by": "our DFT code", "cell": {"a": 6.035}, "sites": [["Al", "4e", 0.2401, 0.2401, 0.2401], ["Sb", "3c", 0, 0.5, 0.5], ["As", "1a", 0, 0, 0]], "starting_structure": "an ordered model of a disordered alloy, made by putting other elements into a structure from the Materials Project or the Crystallography Open Database and relaxing it with the learned potential PET-OMat"}, "defect_in_r²SCAN+rVV10": {"supercell_vectors_Å": [[-6.035, -6.035, 6.035], [-6.035, 6.035, 6.035], [-6.035, 0.0, -12.07]], "the_16_nearest_atoms_from_the_guest_by_charge_Å": {"+1": [["Al", -1.63, -1.6, -1.63], ["Al", 1.64, -1.6, 1.63], ["Al", -1.62, 1.65, 1.62], ["Al", 1.63, 1.65, -1.63], ["Sb", 0.0, -2.98, 0.0], ["Sb", 0.01, 0.03, 3.01], ["Sb", 3.01, 0.03, 0.0], ["Sb", -0.01, 0.03, -3.01], ["Sb", -3.01, 0.03, -0.01], ["Sb", 0.0, 3.03, 0.0], ["Al", -1.56, -4.45, 1.56], ["Al", 1.57, -4.45, -1.57], ["Al", -1.56, -1.54, 4.47], ["Al", 1.57, -1.54, -4.47], ["Al", -4.47, -1.54, 1.56], ["Al", 4.48, -1.54, -1.56]]}}}, "notes": {"on all the methods": ["Charges from +1 to −1 were calculated, in a supercell of 48 atoms whose images lie 10.5 Å apart. There, at one mean-value k-point, away from Γ, VASP relaxed 37 defect structures with PBEsol, and then, with r²SCAN+rVV10, the best at each charge that the defect held. A relaxation stops, often at its first step in the second functional, once it is predicted to gain under 4 meV more in the first or 8 meV in the second (16 after its first step), and that gain is counted. One that runs out of steps may have up to 50 meV left. The size correction (after Kumagai and Oba) uses a static permittivity of 11.3. Of the structures in PBEsol, 24 began from random places, at a charge of +1. An earlier best structure at each such charge was also relaxed further in PBEsol, towards a tolerance of 0.2 meV. Where PBEsol left other forms near the best there, the lowest few were relaxed in r²SCAN+rVV10 too. That stage found no clearly lower state that is counted.", "Only its likeliest places and some random ones were calculated, so a lower one may have been missed.", "A guest that takes a host atom's site, and leaves that atom between the others, can count as this defect too, but the search often misses such forms. The values aren't compared with those of the two as separate defects, which may cost less.", "Only the nearest neighbours are listed, so longer bonds may be left out.", "Every value leaves out spin–orbit coupling, which in r²SCAN+rVV10 narrows the host's gap by 0.18 eV (16%).", "The host was relaxed with its symmetry kept. On a coarser k-mesh that both codes took, VASP's gap with the supercell's PAW files differs from our DFT code's in HSE06 by +0.018 eV (+1.3%), and in DD-RSH-CAM by +0.088 eV (+6.0%). The conduction-band bottom is set by our DFT code's gap, so depths below it from VASP's cells would change by as much against VASP's own.", "DD-RSH-CAM's share of exact exchange comes from the electronic permittivity in r²SCAN, and wasn't made self-consistent. Fitted to the screening in the random-phase approximation on r²SCAN's bands, its inverse range is 1.16 Å⁻¹.", "The search can still miss a lower structure. In 91 settled defects of a random sample, twelve further random starting structures at each charge that they held lowered the least energy at some Fermi level by over 0.1 eV in 11, in r²SCAN's first supercell. The median of those falls was 0.4 eV (17% of the gap), and the largest 1.9 eV. Counting unstable charges too, 27 of 424 states fell by over 0.1 eV. This record's search had one more round than was tested there, and how often that still misses a structure wasn't measured.", "To scale any error here, 0.1 eV is 7% of this crystal's gap in HSE06. The tests and other runs of ours that the methods' notes cite mostly used earlier builds of the programs."], "on r²SCAN+rVV10": ["Aligned by the mean electrostatic potential, HSE06's valence-band top lies 0.26 eV below r²SCAN+rVV10's, and its conduction-band bottom 0.04 eV above r²SCAN+rVV10's, whose gap is 1.13 eV with the supercell's settings. Unless it is said below, a deep level stays put while those edges move, so its depth changes by that edge's shift.", "With r²SCAN+rVV10, VASP also relaxed the states that are stable or nearly so in a larger supercell, of 96 atoms whose images lie 14.8 Å apart, and corrected them likewise. That changed their energies by −0.02 eV at +1. In that cell they and the perfect crystal were last relaxed with four k-points in place of one, which by itself changed their energies by up to 0.01 eV. The results include those changes, while the structures are the first cell's. Any other charge takes the change of the nearest one that was repeated. Counting from the valence-band top, the first cell alone gave (+1/0) shallow, about 0.021 eV from the conduction-band bottom by a hydrogen-like model.", "The level (+1/0) is shallow: no deeper state of its electron was found by a search that began in PBEsol, and a hydrogen-like model with a calculated band mass of 0.2 free-electron masses binds it by roughly 0.021 eV.", "At a charge of +1, it has 4 Al at 2.82 Å and 6 Sb at 2.98 to 3.03 Å.", "These energies put the crystal 26 meV per atom above its competing phases of other formulas, which is within the functional's error, so it is taken as level with them, which narrows the chemical potentials' range or fixes them. From its element at 0 K, whatever else that would form, it costs 0.85 eV less.", "With the Fermi level less than 0.55 eV above the valence-band top its energy is below zero, so it would form until it had pushed the Fermi level back.", "The chemical potentials rest on energies at 0 K in r²SCAN+rVV10, by our DFT code, of the elements, the host and any competing phases, each relaxed within its symmetry and searched for lower magnetic states in small cells. Those phases were picked from lists of known and predicted crystals by earlier calculations and learned potentials' estimates, so one may have been missed. Unmeasured cells that seem to be only the host with a little of the guest weren't counted.", "The potentials depend on a compound of which our lists have no measured structure. If it isn't really so stable, the defect would usually cost less."], "on HSE06": ["Our DFT code then relaxed the perfect cell and two of the defect's structures in HSE06, on the same lattice but without dispersion forces. The perfect cell's atoms moved by up to 0.01 Å, which gained 0.00 eV, and the defect's structures were given the same moves beforehand. The valence-band top and the gap of 1.42 eV are HSE06's by our DFT code for the crystal's own cell, whose atoms were relaxed likewise, but on a k-mesh and with its symmetry kept. That hardly changed the gap.", "At each structure's end our DFT code searched for a lower electronic state, with the net spin free. The atoms were held in that search, so it can miss a state that is lower only once they have moved. For the states that count it found none more than 0.03 eV lower.", "With r²SCAN+rVV10, VASP also relaxed the states that are stable or nearly so in a larger supercell, of 96 atoms whose images lie 14.8 Å apart, and corrected them likewise. That changed their energies by −0.02 eV at +1. In that cell they and the perfect crystal were last relaxed with four k-points in place of one, which by itself changed their energies by up to 0.01 eV. HSE06 wasn't run in that cell, and its energies at those charges are given the same changes. Any other charge takes the change of the nearest one that was repeated.", "As the Fermi level rises through the gap, the defect's charge goes from +1 to 0. (+1/0) is shallow: no deeper state of its electron was found, and a hydrogen-like model with a calculated band mass of 0.2 free-electron masses binds it by roughly 0.021 eV. No negative state was found to be stable in the gap.", "Counting from the valence-band top, the study from r²SCAN+rVV10's energies, in the same gap, has (+1/0) shallow, about 0.021 eV from the conduction-band bottom by a hydrogen-like model.", "At a charge of +1, it has 4 Al at 2.81 Å and 6 Sb at 2.98 to 3.03 Å.", "The defect's own relaxation in HSE06 gained 0.00 eV at +1 and 0.00 eV at 0.", "A shallow level's depth isn't the hybrid's own, since the model takes the mass and permittivity that the study in r²SCAN used."], "on DD-RSH-CAM": ["Our DFT code then relaxed the perfect cell and two of the defect's structures in DD-RSH-CAM, on the same lattice but without dispersion forces. The perfect cell's atoms hardly moved. The valence-band top and the gap of 1.47 eV are DD-RSH-CAM's by our DFT code for the crystal's own cell, whose atoms were relaxed likewise, but on a k-mesh and with its symmetry kept. That hardly changed the gap. DD-RSH-CAM's share of exact exchange falls from 100% at short range to 10% at long range, which is the inverse of the crystal's electronic permittivity, and is half way between at 0.4 Å.", "At each structure's end our DFT code searched for a lower electronic state, with the net spin free. The atoms were held in that search, so it can miss a state that is lower only once they have moved. For the states that count it found none more than 0.03 eV lower.", "With r²SCAN+rVV10, VASP also relaxed the states that are stable or nearly so in a larger supercell, of 96 atoms whose images lie 14.8 Å apart, and corrected them likewise. That changed their energies by −0.02 eV at +1. In that cell they and the perfect crystal were last relaxed with four k-points in place of one, which by itself changed their energies by up to 0.01 eV. DD-RSH-CAM wasn't run in that cell, and its energies at those charges are given the same changes. Any other charge takes the change of the nearest one that was repeated.", "As the Fermi level rises through the gap, the defect's charge goes from +1 to 0. (+1/0) is shallow: no deeper state of its electron was found, and a hydrogen-like model with a calculated band mass of 0.2 free-electron masses binds it by roughly 0.021 eV. No negative state was found to be stable in the gap.", "Counting from the valence-band top, the study from r²SCAN+rVV10's energies, in HSE06's gap of 1.4 eV, has (+1/0) shallow, about 0.021 eV from the conduction-band bottom by a hydrogen-like model.", "At a charge of +1, it has 4 Al at 2.82 Å and 6 Sb at 2.98 to 3.03 Å.", "The defect's own relaxation in DD-RSH-CAM gained 0.00 eV at +1 and 0.00 eV at 0.", "A shallow level's depth isn't the hybrid's own, since the model takes the mass and permittivity that the study in r²SCAN used."]}, "run_times": ["HSE06 single point, with a search for lower states, in our DFT code (48 atoms): 200 s on 8 vCPUs (Intel Xeon).", "HSE06 relaxation, with a search for lower states, in our DFT code, 3 runs (48 to 49 atoms): 135 to 202 s each on 8 vCPUs (AMD EPYC, Intel Xeon).", "HSE06 band edges of the host in our DFT code (8 atoms): 7 s on 16 vCPUs (AMD EPYC).", "HSE06 relaxation of the host's own cell in our DFT code (8 atoms): 12 s on 8 vCPUs (Intel Xeon).", "HSE06 band edges of the host in our DFT code (8 atoms): 7 s on 8 vCPUs (AMD EPYC).", "DD-RSH-CAM single point, with a search for lower states, in our DFT code (48 atoms): 338 s on 8 vCPUs (Intel Xeon).", "DD-RSH-CAM relaxation, with a search for lower states, in our DFT code, 3 runs (48 to 49 atoms): 130 to 262 s each on 8 vCPUs (AMD EPYC, Intel Xeon).", "DD-RSH-CAM band edges of the host in our DFT code (8 atoms): 8 s on 16 vCPUs (AMD EPYC).", "DD-RSH-CAM relaxation of the host's own cell in our DFT code (8 atoms): 22 s on 8 vCPUs (Intel Xeon).", "DD-RSH-CAM band edges of the host in our DFT code (8 atoms): 44 s on 8 vCPUs (Intel Xeon).", "HSE06 single point of a reference in our DFT code (1 atoms): 7 s on 8 vCPUs (AMD EPYC).", "r²SCAN+rVV10 single point, with a search for lower states, in our DFT code, 2 runs (48 to 49 atoms): 53 to 67 s each on 8 vCPUs (Intel Xeon).", "r²SCAN+rVV10 single point of a reference in our DFT code (1 atoms): 3 s on 8 vCPUs (AMD EPYC)."]}